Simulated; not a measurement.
{"property": "binding of a point defect to a dislocation", "host": "AlN", "host_structure": "wurtzite", "dislocation": "threading edge (a-type) dislocation", "burgers_vector": "1/3⟨11-20⟩, 3.11 Å long", "line": "[0001]", "glide_plane": "{1-100}", "form": "4 ring (rings as seen along the line)", "defect": "interstitial Be", "series": ["Interstitials at the threading edge (a-type) dislocation (4 ring) in AlN, by defect", "Interstitial Be at the dislocations of AlN, by dislocation"], "definition": "The defect's energy in the perfect crystal less that at its best place found at the core, each over the same cell without it, so that a positive value means attraction. The defect is defined by the atoms added and removed, and may take any shape. The main value has the Fermi level at the middle of each method's own gap, and on each side the charge that HSE06 makes stable there, among those found. The cores' own bands keep their filling.", "cell": "A periodic cell of 680 atoms, 10.0 Å long along the line, has two straight dislocations of opposite sign. Each lies 18 Å from the nearest other, and the cell was strained to cancel its mean stress, except along the line. One dislocation takes the defect.", "method": "Plane-wave PAW DFT in our DFT code, at 0 K, with no vibrations or spin–orbit coupling. Every run has a cutoff of 330 eV (the middle of its fade, and below the program's default for many elements) and Gaussian smearing of 0.01 eV. r²SCAN relaxed the structures, at its own lattice. The values in HSE06 and a dielectric-dependent r²SCAN hybrid (23.6% exact exchange, which is 1/ε∞ in r²SCAN) are single points on those. Each supercell's energy follows our DFT code's search for lower electronic states, magnetic ones included. The reference is a perfect supercell of 672 atoms with the same length along the line. Forces are under 0.02 eV/Å, at the k-point (¼, ¼, ¼). Charged cells have Kumagai and Oba's correction, with r²SCAN's static permittivity (a mean of 8.2), and the two cells are aligned by the potential at the atoms farthest from the cores. A charge counts only where our own test finds its carriers bound to the defect, and not spread through the cell or along a core. A carrier that only a hybrid's own relaxation would trap is missed.", "search": "At the core the learned potential PET-MAD made 96 relaxations, from unlike hollows and other places and from random leaps. At each charge of the main search another learned potential relaxed 76 starts. In 272 more in all, the interstitial had changed places with a near atom. DFT relaxed 18 structures: the lowest of those, and at other charges its own lowest and some with a bond opened. The perfect crystal was searched likewise, with 3 in DFT.", "known_errors": "This kind of calculation missed its small check against measurements. In Si, r²SCAN binds neutral O 44% and neutral B 90% more strongly than measured, and neutral Au 53% more weakly, though measurements average over sites. A weaker check of sites, mostly against images of nitride alloys, passed with 9 of 10: in eight cases in GaN, AlN and diamond (four from one experiment) r²SCAN puts the solute on the observed side of the core, as its size alone would, and in GaN it picks the dislocation that gathers more Al, but not the one that gathers more Mg. Binding energies in other hosts, and the charge levels, are unchecked. In 15 repeats, a cell with 1.8 times the atoms changed r²SCAN's binding by 0.025 eV (3%) on average, and by up to 0.08 eV (20%) for a charged dopant in GaAs. In 5, a longer line changed it by 0.016 eV (1%) on average. In 29 random cases, two searches from different seeds, one twice as wide and neither with exchanges of atoms, gave main values within 0.05 eV in 25. For a vacancy and an interstitial in SiC they differed by 0.6 and 0.7 eV (19 and 66%). In 6 cases the energy at some charge differed by over 0.1 eV, so the other charges and the levels are less sure. On 67 bindings in 14 semiconductors, r²SCAN in VASP differed by 0.024 eV (2%) on average, and at most by 0.18 eV (43%), for Cu in InP. That leaves out five in which VASP ended in another spin state, and those in which it gave no value. In 58 tests of r²SCAN, PBEsol and RPBE on small cells, these settings gave forces within 0.5% of those at 600 eV with the default cores.", "doubts": ["Some of these results are doubtful; see the notes after them."], "charge": {"at_the_core": 0, "in_the_perfect_crystal": 2}, "binding_energy_eV": {"r²SCAN": 4.57, "HSE06": 4.07, "dielectric-dependent r²SCAN hybrid": 4.26}, "agreement": "All find attraction. They span 0.50 eV, or 12% of their mean size.", "by_charge": {"+2": {"r²SCAN at the core": "2 N at 1.51 Å, 0.0 μB", "r²SCAN in the perfect crystal": "3 N at 1.66 Å, 0.0 μB", "binding_eV": {"r²SCAN": 2.56, "HSE06": 2.47}}, "+1": {"r²SCAN at the core": "3 N at 1.62–1.68 Å, 1.0 μB", "r²SCAN in the perfect crystal": "3 N at 1.72 Å, 1.0 μB", "binding_eV": {"r²SCAN": 4.27, "HSE06": 4.2}}, "0": {"r²SCAN at the core": "3 N at 1.63 Å, 0.0 μB", "r²SCAN in the perfect crystal": "3 N at 1.76 Å, 0.0 μB", "binding_eV": {"r²SCAN": 6.54, "HSE06": 6.48}}, "−1": {"r²SCAN at the core": "3 N at 1.63–1.64 Å, 1.0 μB", "r²SCAN in the perfect crystal": "not calculated"}, "−2": {"r²SCAN at the core": "3 N at 1.63–1.65 Å, 0.0 μB, but not stable while the clean core is neutral, so the core itself may hold these carriers", "r²SCAN in the perfect crystal": "not calculated"}}, "charge_levels": {"about": "Transitions between the charges that count, in eV above the perfect crystal's valence edge, so with no shallow, hydrogen-like ones. HSE06 has only the charges that r²SCAN makes stable in or near its gap, at the core or in the crystal. The core's are given only within the window in which the clean core stays neutral, as judged by the clean array's bands and by opening a bond to trap two carriers, with like trials of one. Here it's narrowed by a deeper trap, which separate runs found by relaxing a guest's charged form without the guest.", "r²SCAN": {"crystal's_gap": 4.91, "in_the_perfect_crystal": {"+2/+1": 3.0, "+1/0": 3.88}, "window": [0.56, 3.09], "at_the_core": {"+2/+1": 1.28, "+1/0": 1.61, "0/−1": 2.61}, "binding_eV_with_the_Fermi_level_at_the_window's_ends": [2.56, 6.23]}, "HSE06": {"crystal's_gap": 5.59, "in_the_perfect_crystal": {"+2/+1": 3.64, "+1/0": 4.36}, "window": [0.63, 3.72], "at_the_core": {"+2/+1": 1.92, "+1/0": 2.07, "0/−1": 3.23}, "binding_eV_with_the_Fermi_level_at_the_window's_ends": [2.47, 6.33]}}, "by_place": {"about": "r²SCAN's binding at each unlike place that it relaxed, with the charge +2 there and in the perfect crystal.", "columns": ["x from the core's middle (Å)", "y", "the clean site's volume (% over the crystal's)", "nearest atoms", "binding (eV)"], "rows": [[-1.6, 0.2, 5.8, "2 N at 1.51 Å", 2.56], [1.5, 0.1, 5.4, "3 N at 1.60–1.74 Å", 2.42], [1.5, 0.2, 5.4, "3 N at 1.61–1.72 Å", 2.36], [1.4, 0.2, 8.4, "3 N at 1.63–1.68 Å", 2.21], [-0.4, 2.2, 8.3, "3 N at 1.63–1.75 Å", 1.52]]}, "structures_in_r²SCAN": {"about": "Of the main states. Atoms are given in Å from the guest, with z along the line, and at the core y normal to {1-100}. The crystal's nearest neighbours are 1.89 Å apart. An interstitial's clean site is the six nearest atoms of the clean cell. A Löwdin charge depends on its basis, and suits only a comparison of the two places.", "clean_core": {"period_ang": 4.98, "in_4.98_ang_of_line": {"rings_of_3_4_5_or_7_atoms": {"4": 2}, "atoms_without_their_four_usual_neighbours": {"Al bonded to 5 N": 1, "N bonded to 5 Al": 1}}, "shortest_and_longest_bonds_ang": {"Al–N": [1.82, 2.23]}, "least_and_greatest_bond_angle_deg": [71, 149]}, "at_the_core": {"ang_from_the_core's_middle": 1.4, "side": "level with its middle", "clean_site's_Voronoi_volume_percent_over_the_crystal's": 5.4, "electron's_potential_energy_at_the_clean_site_over_the_far_atoms'_eV": -0.3, "nearest_atoms": "3 N at 1.63 Å", "host_atoms_that_moved_over_0.3_bonds": 2, "Lowdin_charge_e": 1.58, "moment_added_to_the_cell_muB": 0.0, "atoms": ["Be 0.00 0.00 0.00", "N 0.72 1.31 -0.65", "N -0.62 0.15 1.50", "N -0.03 -1.48 -0.68", "Al 2.41 0.58 -0.03", "Al -2.43 0.17 0.58", "Al 1.44 -2.34 -0.04", "Al 0.54 1.32 2.41", "Al -0.14 -1.48 2.40", "Al -1.41 -2.48 0.00", "Al 0.48 1.29 -2.52", "Al -0.10 -1.52 -2.52", "N 2.31 0.58 1.89", "N 2.76 -1.19 -0.63", "Al 0.30 3.06 -0.02", "N -2.75 -1.35 -0.55", "N -1.00 0.10 -3.09", "N 1.38 -2.35 1.84"]}, "in_the_perfect_crystal": {"nearest_atoms": "3 N at 1.66 Å", "host_atoms_that_moved_over_0.3_bonds": 0, "Lowdin_charge_e": 1.62, "moment_added_to_the_cell_muB": 0.0, "charge_correction_eV": 0.26, "atoms": ["Be 0.00 0.00 0.00", "N 0.00 -1.63 0.31", "N 1.42 0.82 0.31", "N -1.41 0.82 0.31", "Al 1.70 -0.98 1.03", "Al 0.00 1.96 1.04", "Al -1.70 -0.98 1.03", "Al 1.59 0.92 -1.68", "Al -1.59 0.92 -1.68", "Al 0.00 -1.84 -1.68", "N 0.00 1.80 -2.16", "N 1.55 -0.90 -2.16", "N -1.55 -0.90 -2.16", "N 1.57 -0.91 2.87", "N -1.57 -0.91 2.87", "N 0.00 1.81 2.87"]}}, "notes_on_the_results": {"doubts": ["With the guest taken out again, the dislocation relaxed up to 0.23 eV below the clean cell in r²SCAN. In every method such a fall is taken off the binding of each state whose core has changed in that way, which for the main one is 0.23 eV in r²SCAN, 0.29 eV in HSE06 and 0.58 eV in the dielectric-dependent r²SCAN hybrid. A state that is only about halfway there is unsure by the whole fall, and a level includes any difference between its two charges' falls."]}, "run_times": ["r²SCAN relaxation of the host alone in the dipole's cell, with a search for lower electronic states, in our DFT code (680 atoms): 462 s on 16 vCPUs (AMD EPYC).", "a search of a defect's sites and shapes, with the learned potential PET-MAD, 2 runs (672 to 680 atoms): 329 to 567 s each on 16 vCPUs (AMD EPYC).", "r²SCAN relaxation of the defect in the dipole's cell, with a search for lower electronic states, in our DFT code, 18 runs (681 atoms): 24 to 67 s each on one H100.", "relaxations with a learned potential, and not DFT, 17 runs (673 to 681 atoms): 9 to 61 s each on one shared H100.", "r²SCAN relaxation of the host after the guest has left, in the dipole's cell, with a search for lower electronic states, in our DFT code, 9 runs (680 atoms): 27 to 30 s each on one H100.", "HSE06 single point of the defect in the dipole's cell, with a search for lower electronic states, in our DFT code, 5 runs (681 atoms): 40 s each on one H100.", "HSE06 single point of the host alone in the dipole's cell, with a search for lower electronic states, in our DFT code (680 atoms): 38 s on one H200.", "HSE06 single point of the host after the guest has left, in the dipole's cell, with a search for lower electronic states, in our DFT code (680 atoms): 39 s on one H100.", "r²SCAN relaxation of carriers that the clean core traps, in the dipole's cell, with a search for lower electronic states, in our DFT code, 4 runs (680 atoms): 784 to 5,592 s each on 16 vCPUs (AMD EPYC, Intel Xeon).", "r²SCAN relaxation of the host after the guest has left, in the dipole's cell, with a search for lower electronic states, in our DFT code (680 atoms): 2,333 s on 16 vCPUs (Intel Xeon).", "HSE06 single point of carriers that the clean core traps, in the dipole's cell, with a search for lower electronic states, in our DFT code (680 atoms): 1,411 s on 32 vCPUs (Intel Xeon).", "HSE06 single point of the host after the guest has left, in the dipole's cell, with a search for lower electronic states, in our DFT code (680 atoms): 1,830 s on 32 vCPUs (Intel Xeon).", "dielectric-dependent r²SCAN hybrid single point of the defect in the dipole's cell, with a search for lower electronic states, in our DFT code (681 atoms): 54 s on one H100.", "dielectric-dependent r²SCAN hybrid single point of the host alone in the dipole's cell, with a search for lower electronic states, in our DFT code (680 atoms): 60 s on one H200.", "dielectric-dependent r²SCAN hybrid single point of the host after the guest has left, in the dipole's cell, with a search for lower electronic states, in our DFT code (680 atoms): 53 s on one H100.", "r²SCAN relaxation of the host alone in the perfect supercell, with a search for lower electronic states, in our DFT code (672 atoms): 371 s on 16 vCPUs (AMD EPYC).", "r²SCAN relaxation of the defect in the perfect supercell, with a search for lower electronic states, in our DFT code, 3 runs (673 atoms): 23 to 34 s each on one H100.", "HSE06 single point of the defect in the perfect supercell, with a search for lower electronic states, in our DFT code, 3 runs (673 atoms): 39 s each on one H100.", "HSE06 single point of the host alone in the perfect supercell, with a search for lower electronic states, in our DFT code (672 atoms): 45 s on one H200.", "dielectric-dependent r²SCAN hybrid single point of the defect in the perfect supercell, with a search for lower electronic states, in our DFT code (673 atoms): 50 s on one H100.", "dielectric-dependent r²SCAN hybrid single point of the host alone in the perfect supercell, with a search for lower electronic states, in our DFT code (672 atoms): 54 s on one H200."]}